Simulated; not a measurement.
{"material": "I4/mcm Co₂B(101) on Pm-3m ZrIr₃(100)", "family": "joints between two conductors", "design": {"substrate": "ZrIr3", "film": "Co2B", "fit": 1}, "method": "One abrupt interface between two stoichiometric slabs in vacuum, at 0 K, with the film strained to the substrate. Indices are on the axes of each space group's standard setting. Each crystal was relaxed beforehand in r²SCAN+rVV10 in VASP. The learned potential PET-MAD ranked its faces and endings, and with D3 chose the arrangement, and but for magnetic metals and some other magnets set the film's thinning and inner displacements and each slab's far face, which DFT holds as they are. r²SCAN+rVV10 in our DFT code (PAW, 480 eV, dipole correction) relaxed up to 6 Å on each side of the interface, and the same atoms of each slab alone, for up to three pairs of endings. The values are those of the pair with the highest work of separation less the cost of its two cuts, which is the potential's less what the bare slabs gain in DFT.", "check_against_measurements": {"summary": "The works were compared with published values for 30 pairs. The 6 pairs of solid elements, whose values rest on estimated surface energies, were 0.27 J/m² off (root mean square), but the 24 of a metal on a carbide, nitride or boride, mostly measured as liquid drops and then raised by 28% (the median by which the solid metals' calculated surface energies exceed their liquids' measured surface tensions), were 1.3 J/m² too high on average, and their differences hardly beat predicting none (1.15 against 1.26 J/m²). The work functions of 41 faces, nearly all of elements, were 0.31 eV off, and 0.11 eV too low on average. Works between other compounds, and the distance, are unchecked. About a fifth of the library was added after this comparison: most of its magnets, ordered alloys and semimetals, every crystal of over 24 atoms, and those with Pr, Nd or a noble gas.", "properties": {"work of separation": {"bar": "missed, with an error in a change of 1.18 J/m², against a bar of 0.45 and 1.44 for predicting no change", "least_change_taken_as_resolved": "1.45 J/m²"}, "contact potential": {"bar": "missed, with an error in a change of 0.41 eV, against a bar of 0.30 and 0.82 for predicting no change", "least_change_taken_as_resolved": "0.45 eV"}}}, "warnings": ["Nothing tests whether the two crystals would react, or whether this interface could be grown. Other faces, endings or oxygen contents can give very different values."], "substrate": {"formula": "ZrIr3", "space_group": "Pm-3m", "lattice_lengths_A": [3.943, 3.943, 3.943], "face": "(100)", "cells_in_the_ending": 1, "outer_planes_before_relaxing": "Ir₂, ZrIr at 2.0 Å", "bare_work_function_eV": 5.15}, "film": {"formula": "Co2B", "space_group": "I4/mcm", "lattice_lengths_A": [4.914, 4.914, 4.244], "face": "(101)", "cells_in_the_ending": 1, "outer_planes_before_relaxing": "CoB, Co at 0.5 Å, CoB at 1.7 Å, Co at 2.1 Å", "note": "The lattice lengths are the unstrained crystal's, and the bare levels the strained film's.", "bare_work_function_eV": 4.57}, "fit": "3 cells of Co₂B(101) on 3 of ZrIr₃(100), with [1-1-1] along [010], in 46.6 Å² and 99 atoms; the film is strained by +2.4% and −4.9% in the plane and +1.3% along its normal", "values": {"work_of_separation_J_per_m2": 5.03, "shortest_distance_across_A": 2.14, "contact_potential_eV": -0.57}, "standard_errors": {"work_of_separation_J_per_m2": 0.07, "contact_potential_eV": 0.19}, "definitions": {"work_of_separation_J_per_m2": "The energy to part the interface into two relaxed slabs, with the film still strained.", "shortest_distance_across_A": "The shortest distance between an atom of the substrate and one of the film.", "contact_potential_eV": "The film's work function less the substrate's, on the bare faces that join.", "standard_errors": "Rough allowances for tied endings, a field in a slab, charge in r²SCAN's bands or a semimetal's gap on the k-mesh. They aren't statistical, and leave out the method's own error."}, "search": ["the learned potential PET-MAD, with D3's dispersion, relaxed 32 placings of 2 pairs of endings, and has a work of separation of 4.80 J/m² for this one", "ZrIr₃ ends, before relaxing and in one cell of its face, in Ir₂, ZrIr at 2.0 Å", "Co₂B ends, before relaxing and in one cell of its face, in CoB, Co at 0.5 Å, CoB at 1.7 Å, Co at 2.1 Å", "the potential has no spin, and was given Ni in place of Co", "in the search, ferromagnetic Co₂B kept its bulk's structure throughout"], "other_endings": ["in the same DFT with ZrIr₃ ending in ZrIr, Ir₂ at 2.0 Å, which ranks 0.15 J/m² behind: contact potential −0.20 eV and work of separation 4.89 J/m² (its joined cell's furthest atom, of B, moved 0.27 Å)", "another pair of endings ties with the first, in this ranking or in the potential's alone, so its values could have come first"], "bonding": "shortest distance across 2.14 Å (B–Ir, the film's atom first); contacts within 1.17 times their covalent radii and 0.7 Å of both atoms' shortest: B–Ir 8.6 per nm² at 2.14–2.24 Å, Co–Ir 30.0 per nm² at 2.28–2.83 Å", "structure": {"cell_A": [[3.943, 0.0, 0.0], [0.0, 11.828, 0.0], [0.0, 0.0, 35.84]], "symbols": "Zr Ir Ir Ir Zr Ir Ir Ir Zr Ir Ir Ir Zr Ir Ir Ir Zr Ir Ir Ir Zr Ir Ir Ir Zr Ir Ir Ir Zr Ir Ir Ir Zr Ir Ir Ir Co B Co Co B Co Co B Co Co B Co Co B Co Co B Co Co B Co Co B Co Co B Co Co B Co Co B Co Co B Co Co B Co Co B Co Co B Co Co B Co Co B Co Co B Co Co B Co Co B Co Co B Co", "substrate_atoms": 36, "positions_from_the_learned_potential_A": [[0.0, 11.83, 6.95], [1.97, 1.97, 7.0], [0.0, 1.97, 8.9], [1.97, 11.83, 8.9], [3.94, 0.0, 10.91], [1.97, 1.97, 10.87], [3.93, 1.92, 12.87], [1.97, 11.83, 12.93], [3.94, 11.82, 14.98], [1.94, 1.97, 14.9], [3.84, 2.13, 16.9], [1.83, 0.18, 17.09], [0.0, 3.94, 6.95], [1.97, 5.91, 7.0], [0.0, 5.91, 8.9], [1.97, 3.94, 8.9], [3.94, 3.94, 10.91], [1.97, 5.91, 10.87], [3.93, 5.92, 12.82], [1.96, 3.93, 12.82], [3.92, 3.87, 14.71], [1.93, 5.92, 14.76], [3.89, 5.78, 16.53], [1.96, 4.08, 16.67], [0.0, 7.88, 6.95], [1.97, 9.85, 7.0], [0.0, 9.85, 8.9], [1.97, 7.89, 8.9], [3.94, 7.89, 10.91], [1.97, 9.86, 10.87], [0.02, 9.89, 12.88], [1.98, 7.91, 12.84], [0.01, 7.87, 14.78], [2.05, 9.87, 14.9], [0.2, 9.65, 16.76], [2.05, 7.82, 16.91], [1.44, 11.7, 28.89], [1.24, 1.98, 28.62], [3.25, 1.48, 28.35], [2.06, 3.33, 27.26], [0.12, 2.82, 26.99], [1.24, 0.99, 26.73], [3.14, 1.56, 25.63], [0.31, 11.55, 25.37], [1.0, 3.16, 25.1], [1.13, 1.07, 24.0], [3.13, 0.57, 23.74], [2.93, 2.68, 23.47], [0.89, 3.24, 22.38], [2.01, 1.41, 22.11], [0.07, 0.9, 21.85], [2.83, 2.76, 20.75], [0.89, 2.25, 20.48], [2.0, 0.42, 20.22], [3.9, 0.98, 19.12], [3.71, 3.09, 18.86], [1.77, 2.59, 18.59], [2.76, 7.76, 28.89], [2.56, 9.87, 28.62], [0.62, 9.36, 28.35], [3.38, 11.22, 27.26], [1.44, 10.71, 26.99], [2.55, 8.88, 26.73], [0.51, 9.44, 25.63], [1.63, 7.61, 25.37], [2.31, 11.05, 25.1], [2.44, 8.96, 24.0], [0.5, 8.45, 23.74], [0.31, 10.56, 23.47], [2.21, 11.13, 22.38], [3.32, 9.29, 22.11], [1.38, 8.79, 21.85], [0.2, 10.64, 20.75], [2.2, 10.14, 20.48], [3.32, 8.3, 20.22], [1.27, 8.87, 19.12], [1.08, 10.98, 18.86], [3.08, 10.47, 18.59], [0.13, 3.82, 28.89], [3.87, 5.93, 28.62], [1.93, 5.42, 28.35], [0.75, 7.27, 27.26], [2.75, 6.77, 26.99], [3.87, 4.93, 26.73], [1.82, 5.5, 25.63], [2.94, 3.67, 25.37], [3.63, 7.1, 25.1], [3.76, 5.01, 24.0], [1.82, 4.51, 23.74], [1.62, 6.62, 23.47], [3.52, 7.19, 22.38], [0.69, 5.35, 22.11], [2.7, 4.85, 21.85], [1.51, 6.7, 20.75], [3.51, 6.19, 20.48], [0.69, 4.36, 20.22], [2.59, 4.93, 19.12], [2.39, 7.04, 18.86], [0.45, 6.53, 18.59]], "relaxed_positions_A": [[0.0, 11.83, 6.95], [1.97, 1.97, 7.0], [0.0, 1.97, 8.9], [1.97, 11.83, 8.9], [3.94, 0.0, 10.91], [1.97, 1.97, 10.87], [3.94, 1.96, 12.85], [1.98, 11.83, 12.88], [3.97, 11.85, 14.88], [1.96, 1.98, 14.87], [3.9, 2.1, 16.84], [1.93, 0.2, 17.05], [0.0, 3.94, 6.95], [1.97, 5.91, 7.0], [0.0, 5.91, 8.9], [1.97, 3.94, 8.9], [3.94, 3.94, 10.91], [1.97, 5.91, 10.87], [3.94, 5.94, 12.84], [1.97, 3.94, 12.82], [3.93, 3.93, 14.72], [1.96, 5.95, 14.81], [3.93, 5.81, 16.63], [1.97, 4.05, 16.69], [0.0, 7.88, 6.95], [1.97, 9.85, 7.0], [0.0, 9.85, 8.9], [1.97, 7.89, 8.9], [3.94, 7.89, 10.91], [1.97, 9.86, 10.87], [0.02, 9.88, 12.87], [1.98, 7.91, 12.86], [0.03, 7.9, 14.84], [2.04, 9.88, 14.9], [0.14, 9.86, 16.78], [2.03, 7.91, 16.92], [1.42, 11.64, 28.88], [1.22, 1.92, 28.61], [3.22, 1.42, 28.35], [2.04, 3.27, 27.25], [0.1, 2.77, 26.98], [1.21, 0.93, 26.72], [3.11, 1.5, 25.62], [0.29, 11.49, 25.36], [0.98, 3.1, 25.09], [1.1, 1.01, 23.99], [3.11, 0.51, 23.73], [2.91, 2.62, 23.46], [0.88, 3.2, 22.3], [2.01, 1.37, 22.08], [0.05, 0.88, 21.81], [2.83, 2.71, 20.7], [0.85, 2.21, 20.35], [1.97, 0.36, 20.21], [3.89, 0.84, 18.99], [3.8, 2.99, 18.8], [1.85, 2.37, 18.53], [2.73, 7.7, 28.88], [2.53, 9.81, 28.61], [0.59, 9.3, 28.35], [3.35, 11.16, 27.25], [1.41, 10.65, 26.98], [2.53, 8.82, 26.72], [0.48, 9.39, 25.62], [1.6, 7.55, 25.36], [2.29, 10.99, 25.09], [2.42, 8.9, 23.99], [0.48, 8.39, 23.73], [0.28, 10.5, 23.46], [2.19, 11.11, 22.37], [3.28, 9.28, 22.12], [1.32, 8.75, 21.87], [0.21, 10.61, 20.73], [2.19, 10.05, 20.63], [3.26, 8.27, 20.28], [1.18, 8.89, 19.15], [0.95, 10.91, 18.59], [2.88, 10.35, 18.75], [0.1, 3.76, 28.88], [3.85, 5.87, 28.61], [1.91, 5.36, 28.35], [0.72, 7.22, 27.25], [2.72, 6.71, 26.98], [3.84, 4.88, 26.72], [1.8, 5.44, 25.62], [2.92, 3.61, 25.36], [3.6, 7.05, 25.09], [3.73, 4.96, 23.99], [1.79, 4.45, 23.73], [1.6, 6.56, 23.46], [3.51, 7.12, 22.37], [0.69, 5.29, 22.1], [2.68, 4.79, 21.81], [1.51, 6.66, 20.79], [3.47, 6.15, 20.46], [0.66, 4.33, 20.14], [2.57, 4.94, 18.94], [2.4, 7.1, 18.87], [0.45, 6.63, 18.7]], "largest_force_eV_per_A": 0.059}, "run_times": ["structure search with the learned potential PET-MAD and D3 (99 atoms): 206 s on 16 vCPUs (AMD EPYC).", "r²SCAN+rVV10 relaxation of a slab in our DFT code, 5 runs (36 to 99 atoms): 53 to 2,424 s each on 16 vCPUs (AMD EPYC, Intel Xeon).", "r²SCAN+rVV10 single point of a slab in our DFT code, 2 runs (99 atoms): 377 to 677 s each on 60 vCPUs (AMD EPYC).", "r²SCAN+rVV10 single point of a slab in our DFT code, 3 runs (36 to 63 atoms): 24 to 257 s each on 16 vCPUs (AMD EPYC, Intel Xeon)."]}